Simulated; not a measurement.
{"formula": "CaAl4O7", "space_group": "C2/c", "property": "infrared spectrum", "method": {"name": "r²SCAN, from the harmonic vibrations at Γ and the Born charges", "program": "dft", "known_error": "In our tests of r²SCAN on 200 measured infrared and Raman lines of 41 crystals, half of the frequencies were within 1.6% and nine in ten within 7%, soft ones worst, but no intensity was compared with a measurement."}, "notes": ["By symmetry, the optical modes are 17Ag + 19Bg, seen in Raman spectra alone; and 16Au + 17Bu, seen in infrared spectra alone.", "Only a few kinds of bond are examined in naming a mode's motion, so it may also stretch others.", "The lines are at their harmonic, transverse frequencies. Stability away from Γ wasn't calculated. Intensities are areas, averaged over directions and for a mole of the formula as it's written. A relative one has the largest as 100, and is null where symmetry forbids the line. Brackets give the direction of the field that is absorbed. Only the main shares of the kinetic energy are given.", "The remaining notes are on the crystal's structure and ground state.", "A crystal with this formula and space group has been made, but this one began from another, predicted structure, and needn't have the same arrangement of atoms.", "The gap in r²SCAN is typically 20 to 30% too narrow, by our tests."], "caution": "Some of these results are doubtful; see the notes after them.", "structure": {"cell": {"a": 12.647, "b": 9.104, "c": 5.207, "beta": 98.29}, "sites": [["Ca", "4e", 0, 0.1456, 0.25], ["Al", "8f", 0.1099, 0.4414, 0.5077], ["Al", "8f", 0.1704, 0.0938, 0.7213], ["O", "4e", 0, 0.4954, 0.25], ["O", "8f", 0.1147, 0.041, -0.0057], ["O", "8f", 0.1167, 0.2557, 0.5839], ["O", "8f", 0.1908, 0.4416, 0.2343]], "relaxed_in": "r²SCAN", "starting_structure": "a calculated one from the Open Quantum Materials Database"}, "values": {"infrared_active_lines": 33, "strongest_line_cm-1": 703, "its_intensity_km_per_mol": 1012, "total_intensity_km_per_mol": 8039, "highest_polar_longitudinal_frequency_cm-1": 1021, "lines": [{"frequency_cm-1": 137, "symmetry": "Bg", "relative_intensity": null, "raman_active": true, "kinetic_energy": "O 62%, Al 24%"}, {"frequency_cm-1": 141, "symmetry": "Bu (⊥ b)", "relative_intensity": 30, "raman_active": false, "kinetic_energy": "O 69%, Al 28%"}, {"frequency_cm-1": 143, "symmetry": "Ag", "relative_intensity": null, "raman_active": true, "kinetic_energy": "O 45%, Al 39%, Ca 17%"}, {"frequency_cm-1": 160, "symmetry": "Ag", "relative_intensity": null, "raman_active": true, "kinetic_energy": "O 49%, Al 34%, Ca 17%"}, {"frequency_cm-1": 166, "symmetry": "Bu (⊥ b)", "relative_intensity": 6, "raman_active": false, "kinetic_energy": "Ca 41%, O 34%, Al 24%"}, {"frequency_cm-1": 176, "symmetry": "Ag", "relative_intensity": null, "raman_active": true, "kinetic_energy": "O 49%, Al 44%"}, {"frequency_cm-1": 178, "symmetry": "Bg", "relative_intensity": null, "raman_active": true, "kinetic_energy": "Ca 56%, O 25%, Al 19%"}, {"frequency_cm-1": 179, "symmetry": "Au (∥ b)", "relative_intensity": 2, "raman_active": false, "kinetic_energy": "O 56%, Ca 27%, Al 17%"}, {"frequency_cm-1": 198, "symmetry": "Bu (⊥ b)", "relative_intensity": 5, "raman_active": false, "kinetic_energy": "O 71%, Ca 19%"}, {"frequency_cm-1": 213, "symmetry": "Bg", "relative_intensity": null, "raman_active": true, "kinetic_energy": "O 42%, Ca 39%, Al 19%"}, {"frequency_cm-1": 214, "symmetry": "Au (∥ b)", "relative_intensity": 7, "raman_active": false, "kinetic_energy": "O 51%, Ca 42%"}, {"frequency_cm-1": 230, "symmetry": "Ag", "relative_intensity": null, "raman_active": true, "kinetic_energy": "O 72%, Al 21%"}, {"frequency_cm-1": 235, "symmetry": "Bg", "relative_intensity": null, "raman_active": true, "kinetic_energy": "Al 65%, O 34%"}, {"frequency_cm-1": 247, "symmetry": "Bu (⊥ b)", "relative_intensity": 29, "raman_active": false, "kinetic_energy": "O 47%, Al 38%, Ca 15%"}, {"frequency_cm-1": 256, "symmetry": "Bg", "relative_intensity": null, "raman_active": true, "kinetic_energy": "O 55%, Ca 33%"}, {"frequency_cm-1": 260, "symmetry": "Ag", "relative_intensity": null, "raman_active": true, "kinetic_energy": "O 50%, Ca 36%"}, {"frequency_cm-1": 266, "symmetry": "Au (∥ b)", "relative_intensity": 0, "raman_active": false, "kinetic_energy": "O 63%, Al 37%"}, {"frequency_cm-1": 283, "symmetry": "Bu (⊥ b)", "relative_intensity": 10, "raman_active": false, "kinetic_energy": "O 66%, Ca 18%, Al 17%"}, {"frequency_cm-1": 283, "symmetry": "Bg", "relative_intensity": null, "raman_active": true, "kinetic_energy": "O 64%, Al 25%"}, {"frequency_cm-1": 291, "symmetry": "Bu (⊥ b)", "relative_intensity": 0, "raman_active": false, "kinetic_energy": "O 64%, Ca 23%"}, {"frequency_cm-1": 298, "symmetry": "Ag", "relative_intensity": null, "raman_active": true, "kinetic_energy": "O 67%, Al 32%"}, {"frequency_cm-1": 317, "symmetry": "Ag", "relative_intensity": null, "raman_active": true, "kinetic_energy": "O 78%, Al 20%"}, {"frequency_cm-1": 318, "symmetry": "Au (∥ b)", "relative_intensity": 5, "raman_active": false, "kinetic_energy": "Al 55%, O 44%"}, {"frequency_cm-1": 319, "symmetry": "Au (∥ b)", "relative_intensity": 6, "raman_active": false, "kinetic_energy": "O 55%, Al 33%"}, {"frequency_cm-1": 321, "symmetry": "Bu (⊥ b)", "relative_intensity": 1, "raman_active": false, "kinetic_energy": "O 62%, Al 25%"}, {"frequency_cm-1": 330, "symmetry": "Bg", "relative_intensity": null, "raman_active": true, "kinetic_energy": "O 49%, Ca 37%"}, {"frequency_cm-1": 344, "symmetry": "Au (∥ b)", "relative_intensity": 9, "raman_active": false, "kinetic_energy": "O 77%, Al 22%"}, {"frequency_cm-1": 348, "symmetry": "Ag", "relative_intensity": null, "raman_active": true, "kinetic_energy": "O 57%, Al 42%"}, {"frequency_cm-1": 364, "symmetry": "Bu (⊥ b)", "relative_intensity": 45, "raman_active": false, "kinetic_energy": "O 46%, Ca 27%, Al 27%"}, {"frequency_cm-1": 367, "symmetry": "Bg", "relative_intensity": null, "raman_active": true, "kinetic_energy": "O 67%, Al 31%"}, {"frequency_cm-1": 375, "symmetry": "Au (∥ b)", "relative_intensity": 0, "raman_active": false, "kinetic_energy": "O 83%, Al 17%"}, {"frequency_cm-1": 382, "symmetry": "Ag", "relative_intensity": null, "raman_active": true, "kinetic_energy": "O 69%, Al 27%"}, {"frequency_cm-1": 407, "symmetry": "Au (∥ b)", "relative_intensity": 4, "raman_active": false, "kinetic_energy": "Al 52%, O 47%"}, {"frequency_cm-1": 410, "symmetry": "Bu (⊥ b)", "relative_intensity": 45, "raman_active": false, "kinetic_energy": "O 68%, Al 29%"}, {"frequency_cm-1": 419, "symmetry": "Ag", "relative_intensity": null, "raman_active": true, "kinetic_energy": "O 73%, Al 21%"}, {"frequency_cm-1": 425, "symmetry": "Bg", "relative_intensity": null, "raman_active": true, "kinetic_energy": "O 55%, Al 43%"}, {"frequency_cm-1": 444, "symmetry": "Bu (⊥ b)", "relative_intensity": 40, "raman_active": false, "kinetic_energy": "Al 49%, O 46%"}, {"frequency_cm-1": 449, "symmetry": "Bg", "relative_intensity": null, "raman_active": true, "kinetic_energy": "O 57%, Al 41%"}, {"frequency_cm-1": 472, "symmetry": "Au (∥ b)", "relative_intensity": 30, "raman_active": false, "kinetic_energy": "O 67%, Al 32%"}, {"frequency_cm-1": 493, "symmetry": "Bg", "relative_intensity": null, "raman_active": true, "kinetic_energy": "O 65%, Al 35%"}, {"frequency_cm-1": 508, "symmetry": "Ag", "relative_intensity": null, "raman_active": true, "kinetic_energy": "Al 64%, O 36%"}, {"frequency_cm-1": 541, "symmetry": "Bu (⊥ b)", "relative_intensity": 39, "raman_active": false, "kinetic_energy": "O 55%, Al 44%", "motion": "stretches Al–O"}, {"frequency_cm-1": 542, "symmetry": "Bg", "relative_intensity": null, "raman_active": true, "kinetic_energy": "O 54%, Al 46%", "motion": "stretches Al–O"}, {"frequency_cm-1": 565, "symmetry": "Bg", "relative_intensity": null, "raman_active": true, "kinetic_energy": "Al 62%, O 36%"}, {"frequency_cm-1": 574, "symmetry": "Ag", "relative_intensity": null, "raman_active": true, "kinetic_energy": "O 73%, Al 27%", "motion": "stretches Al–O"}, {"frequency_cm-1": 574, "symmetry": "Bu (⊥ b)", "relative_intensity": 18, "raman_active": false, "kinetic_energy": "Al 50%, O 50%", "motion": "stretches Al–O"}, {"frequency_cm-1": 595, "symmetry": "Au (∥ b)", "relative_intensity": 4, "raman_active": false, "kinetic_energy": "Al 64%, O 36%", "motion": "stretches Al–O"}, {"frequency_cm-1": 607, "symmetry": "Ag", "relative_intensity": null, "raman_active": true, "kinetic_energy": "Al 81%, O 19%", "motion": "stretches Al–O"}, {"frequency_cm-1": 608, "symmetry": "Au (∥ b)", "relative_intensity": 7, "raman_active": false, "kinetic_energy": "Al 65%, O 35%"}, {"frequency_cm-1": 615, "symmetry": "Bu (⊥ b)", "relative_intensity": 47, "raman_active": false, "kinetic_energy": "Al 58%, O 42%", "motion": "stretches Al–O"}, {"frequency_cm-1": 623, "symmetry": "Au (∥ b)", "relative_intensity": 29, "raman_active": false, "kinetic_energy": "O 55%, Al 45%", "motion": "stretches Al–O"}, {"frequency_cm-1": 636, "symmetry": "Bg", "relative_intensity": null, "raman_active": true, "kinetic_energy": "Al 65%, O 34%", "motion": "stretches Al–O"}, {"frequency_cm-1": 657, "symmetry": "Bg", "relative_intensity": null, "raman_active": true, "kinetic_energy": "O 77%, Al 23%", "motion": "stretches Al–O"}, {"frequency_cm-1": 685, "symmetry": "Ag", "relative_intensity": null, "raman_active": true, "kinetic_energy": "Al 62%, O 38%", "motion": "stretches Al–O"}, {"frequency_cm-1": 703, "symmetry": "Bu (⊥ b)", "relative_intensity": 100, "raman_active": false, "kinetic_energy": "O 66%, Al 34%", "motion": "stretches Al–O"}, {"frequency_cm-1": 705, "symmetry": "Au (∥ b)", "relative_intensity": 14, "raman_active": false, "kinetic_energy": "Al 58%, O 41%", "motion": "stretches Al–O"}, {"frequency_cm-1": 722, "symmetry": "Bg", "relative_intensity": null, "raman_active": true, "kinetic_energy": "O 85%", "motion": "stretches Al–O"}, {"frequency_cm-1": 793, "symmetry": "Bu (⊥ b)", "relative_intensity": 82, "raman_active": false, "kinetic_energy": "O 72%, Al 28%", "motion": "stretches Al–O"}, {"frequency_cm-1": 798, "symmetry": "Au (∥ b)", "relative_intensity": 2, "raman_active": false, "kinetic_energy": "O 82%, Al 18%", "motion": "stretches Al–O"}, {"frequency_cm-1": 798, "symmetry": "Ag", "relative_intensity": null, "raman_active": true, "kinetic_energy": "O 72%, Al 28%", "motion": "stretches Al–O"}, {"frequency_cm-1": 829, "symmetry": "Bg", "relative_intensity": null, "raman_active": true, "kinetic_energy": "O 81%, Al 19%", "motion": "stretches Al–O"}, {"frequency_cm-1": 849, "symmetry": "Ag", "relative_intensity": null, "raman_active": true, "kinetic_energy": "O 74%, Al 26%", "motion": "stretches Al–O"}, {"frequency_cm-1": 860, "symmetry": "Bu (⊥ b)", "relative_intensity": 43, "raman_active": false, "kinetic_energy": "O 82%, Al 17%", "motion": "stretches Al–O"}, {"frequency_cm-1": 863, "symmetry": "Au (∥ b)", "relative_intensity": 31, "raman_active": false, "kinetic_energy": "O 81%, Al 19%", "motion": "stretches Al–O"}, {"frequency_cm-1": 873, "symmetry": "Bg", "relative_intensity": null, "raman_active": true, "kinetic_energy": "O 77%, Al 23%", "motion": "stretches Al–O"}, {"frequency_cm-1": 923, "symmetry": "Bg", "relative_intensity": null, "raman_active": true, "kinetic_energy": "O 82%, Al 18%", "motion": "stretches Al–O"}, {"frequency_cm-1": 924, "symmetry": "Au (∥ b)", "relative_intensity": 93, "raman_active": false, "kinetic_energy": "O 81%, Al 19%", "motion": "stretches Al–O"}, {"frequency_cm-1": 967, "symmetry": "Bu (⊥ b)", "relative_intensity": 12, "raman_active": false, "kinetic_energy": "O 76%, Al 24%", "motion": "stretches Al–O"}, {"frequency_cm-1": 967, "symmetry": "Ag", "relative_intensity": null, "raman_active": true, "kinetic_energy": "O 79%, Al 21%", "motion": "stretches Al–O"}]}, "ground_state": {"method": "r²SCAN", "program": "dft", "energy_above_hull_meV_per_atom": 52, "magnetic_order": "none"}, "notes_on_the_results": {"notes": ["The second strongest line, at 924 cm⁻¹, is 93% as strong as the strongest, so a small error could make them change places.", "The Born charges, as means over directions and each element's atoms, are 2.28 for Ca, 2.66 for Al and −1.84 for O. A line's dipole needn't follow from the mean Born charges, since their principal values run from −2.51 to −1.20 for O.", "The remaining notes are on the crystal's structure and ground state.", "Another structure of this formula, a measured one (COD 3500014) in space group C2/c too but with its atoms arranged differently, lies 49 meV per atom below the crystal."]}, "run_times": {"this_property": ["r²SCAN DFPT Γ-point phonons, permittivity and Born charges with their ground state (24 atoms, 30 k-points, further k-points of its own for the field's response): 30 s on 16 vCPUs (AMD EPYC)."]}}